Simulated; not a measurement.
{"formula": "Na2HgSnSe4", "space_group": "I-4", "property": "spin–orbit splittings at the band edges", "method": {"name": "r²SCAN with spin–orbit coupling", "program": "dft", "known_error": "In our tests on 11 semiconductors with no atom heavier than tellurium, r²SCAN's split-off energies were typically 5% under the measured ones (in Carrier and Wei, arXiv:cond-mat/0403409), while its gaps are usually too narrow, and its spin splittings have had only one test against measurement (Sakano et al., arXiv:1205.3005)."}, "notes": ["The bands, and so the gap, were made self-consistent with spin–orbit coupling, with no atom moved.", "Coordinates of k are in the reciprocal axes of the conventional cell.", "The remaining notes are on the crystal's structure and ground state.", "The gap in r²SCAN+rVV10 is typically 20 to 30% too narrow, by our tests."], "caution": "Some of these results are doubtful; see the notes after them.", "values": {"r²SCAN_gap_without_the_coupling_eV": 1.48, "r²SCAN_gap_with_the_coupling_eV": 1.44, "valence_top_at": "near k = (0.02, 0, 0)", "conduction_bottom_at": "Γ", "valence_spin_splitting_meV": 6, "valence_spin_splitting_coefficient_α_eV_Å": 0.16, "conduction_spin_splitting_meV": 0, "conduction_spin_splitting_coefficient_α_eV_Å": "under 0.05"}, "structure": {"cell": {"a": 6.822, "c": 10.253}, "sites": [["Na", "2a", 0, 0, 0], ["Na", "2c", 0, 0.5, 0.25], ["Hg", "2b", 0, 0, 0.5], ["Sn", "2d", 0, 0.5, 0.75], ["Se", "8g", 0.2161, 0.2647, 0.6243]], "relaxed_in": "r²SCAN+rVV10", "starting_structure": "a calculated one, made by putting other elements into a structure from the Materials Project or the Crystallography Open Database and relaxing it with the learned potential PET-OMat"}, "ground_state": {"method": "r²SCAN+rVV10", "program": "dft", "energy_above_hull_meV_per_atom": 45, "magnetic_order": "none"}, "notes_on_the_results": {"notes": ["Without the coupling, the valence edge at Γ has three levels within 392 meV. With it, the second pair of levels there lies 326 meV lower than the first, and the third 581 meV lower. The closest fit to one threefold level has a split-off energy of 319 meV. That doesn't count as a value, since levels so far apart may be unrelated, and fit by chance.", "Without the coupling, the conduction edge isn't a threefold level that lies clear of the other bands, so it gets no split-off energy.", "Spins at the valence edge: the band's two branches lie 6.2 meV apart. The edge lies 0.019 Å⁻¹ from Γ, where time reversal makes them meet, and 1.5 meV higher than the band there. Near Γ they part by 2αk, with a linear coefficient α of 0.16 eV Å across [0 0 1] and next to nothing along it. The spins turn the opposite way to k as k goes round the point, in Dresselhaus's pattern. Their component along any one axis makes up at most 50% of their squared length, with each direction of k weighted by its splitting squared. Rashba's pattern makes up 0% of the spins' squared length, with the same weights.", "Spins at the conduction edge: the band's two branches lie within 1 meV of each other. Near Γ they have no splitting that is linear in k, or one with a coefficient under 0.05 eV Å. The fit gives about 0.012, which is too small to be resolved here."]}, "run_times": {"this_property": ["r²SCAN single point, 2 runs (8 atoms): 7 s (4×4×4 k-mesh) and 29 s (200 k-points) on 4 vCPUs (Intel Xeon).", "r²SCAN single point with band energies, 2 runs (8 atoms, 4×4×4 k-mesh): 6 s (bands at 3 k-points) and 11 s (bands at 41 k-points) on 4 vCPUs (Intel Xeon).", "r²SCAN+SOC single point with band energies (8 atoms, 4×4×4 k-mesh, with a search for the band edges over many further k-points): 37 s on 16 vCPUs (Intel Xeon).", "Together these used 13 vCPU-minutes."]}}